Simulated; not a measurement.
{"formula": "La3AlVS7", "space_group": "P6_3", "property": "piezoelectric response", "method": {"name": "r²SCAN, from the Berry phases and stresses of strained cells, the Born charges and the vibrations at Γ, at 0 K, with those charges from Berry phases, and with the electronic permittivity in HSE06, in its magnetic order", "program": "dft", "known_error": "In our tests of r²SCAN on three crystals like wurtzite, d₃₃ was 2 to 20% from the measured one, and a soft crystal's coefficients, or those whose electrons' and atoms' parts largely cancel, can be much further off; none of those tests was on a magnet."}, "notes": ["The coefficients are the independent ones of one domain, in Voigt's notation, with x along a and y in the plane of a and b. e is for a held strain, and d for a free crystal.", "The remaining notes are on the crystal's structure and ground state.", "r²SCAN can choose the wrong magnetic order, or give one to a crystal that really has none."], "caution": "Some of these results are doubtful; see the notes after them.", "values": {"largest_longitudinal_e_C_per_m2": 1.4, "largest_longitudinal_d_pC_per_N": 45.1, "largest_shear_d_pC_per_N": 47.5, "size_of_hydrostatic_d_pC_per_N": 13.1, "largest_longitudinal_g_mV_m_per_N": 214, "largest_thickness_coupling_k2_percent": 17.2, "largest_shear_thickness_coupling_k2_percent": 16.2, "largest_clamped_film_e31f_C_per_m2": 1.13, "largest_harvesting_figure_GPa": 7.2, "e_C_per_m2": {"e14": -0.06, "e15": 0.09, "e31": 0.08, "e33": -1.4}, "d_pC_per_N": {"d14": -1.6, "d15": 2.4, "d31": 16.0, "d33": -45.1}, "elastic_constants_GPa": {"C11": 108, "C12": 33.7, "C13": 48.5, "C33": 65.5, "C44": 38.5}}, "structure": {"cell": {"a": 10.173, "c": 6.148}, "sites": [["La", "6c", 0.144, 0.3753, 0], ["Al", "2b", "1/3", "2/3", 0.4225], ["V", "2a", 0, 0, 0.3128], ["S", "2b", "1/3", "2/3", 0.7837], ["S", "6c", 0.0894, 0.2274, 0.5653], ["S", "6c", 0.1008, 0.5798, 0.2787]], "relaxed_in": "r²SCAN", "starting_structure": "a calculated one from the Materials Project"}, "ground_state": {"method": "r²SCAN", "program": "dft", "energy_above_hull_meV_per_atom": 0, "magnetic_order": "antiferromagnetic"}, "notes_on_the_results": {"notes": ["Perturbation theory here doesn't take r²SCAN with spin, so the electronic permittivity, on which k² and g rest in part, is HSE06's. The field's k-mesh was a little too coarse. So HSE06's response is corrected by half of the change that PBEsol+U shows from that mesh to a converged one, since HSE06's electronic permittivity changed by about that share in our tests. Uncorrected, the mean electronic permittivity is 5.96. In our tests HSE06's electronic permittivity was 5% below the measured one in MnO, and 7 to 25% below PBEsol+U's in four oxides.", "The longitudinal e is largest in size along c, at −1.40 C/m². Of that, −0.11 comes from the electrons with the atoms held, and −1.29 from the atoms' shifts, to which the vibration at 91 cm⁻¹ (47% S, 34% V and 18% La, by kinetic energy) gives −1.21.", "A plate's most nearly longitudinal thickness vibration has a coupling k² of up to 17.2%, with the plate's normal along c. Along it, the static permittivity with the cell held is 16.4, and the stiffness against stretching is 66 GPa. A shear thickness vibration's k² is up to 16.2%, with the normal along any direction 32° from c. Its motion is along (x, y, z) = (0.73, 0.01, −0.68) if the normal lies between x and z, with an e of 0.72 C/m² in size and a stiffness at zero field of 18.9 GPa. The static permittivity along that normal is 15.9.", "In a film that its substrate holds in the plane, the transverse coefficient e₃₁,f, which is the charge on its faces for a stretch in the plane, is up to 1.13 C/m² in size, with the film's normal along any direction 17° from c. With that normal, e₃₁,f is +1.13 C/m² for a stretch along (x, y, z) = (0.02, 1.00, −0.01) if the normal lies between x and z, against +0.89 for one across that. Of the +1.13, +0.13 comes from the electrons with the atoms held, and +1.00 from the atoms' shifts, to which the vibration at 91 cm⁻¹ (47% S, 34% V and 18% La, by kinetic energy) gives +0.63. The harvesting figure e₃₁,f²/ε is up to 7.2 GPa, with the normal along any direction 15° from c, where the film's relative permittivity is 20.1.", "In size, the largest longitudinal d is 45.1 pC/N, along c. The largest voltage coefficient g of a plate with electrodes on its faces, which is d over the free crystal's permittivity, both along its normal, is 214 mV m/N, along c. The largest shear coefficient of any cut is 47.5 pC/N in size, with the field along any direction 35° from c, and the shear in a plane that contains the field. The hydrostatic coefficient, which is the polarisation that an equal pressure on all sides gives, is 13.1 pC/N in size. For a field along the polar axis, in whichever sense gives the larger result, the least of the three principal strain coefficients is −16.0 pC/N.", "For comparison, the crystal was relaxed again and calculated wholly in PBEsol, with a U of 2.4 eV on V. Its volume there is 4.3% smaller. That gives a largest longitudinal e of 1.70 C/m² and d of 84.6 pC/N. That relaxation, and any run in PBEsol with phonons or Berry phases, count in this record's times, but not in its values.", "The remaining notes are on the crystal's structure and ground state.", "Without a U, the gap in r²SCAN of a compound with moments on an open d shell can be several times too narrow."]}, "run_times": {"this_property": ["r²SCAN finite-difference Γ-point phonons with their ground state (24 atoms, 45 k-points, spin-polarised): 27 min on 16 vCPUs (AMD EPYC).", "r²SCAN single point with Berry-phase polarisation, 30 runs (24 atoms, spin-polarised): from 2.0 min (45 k-points) to 5.0 min (96 k-points) on 16 vCPUs, summing to 86 min.", "HSE06 single point (24 atoms, 12 k-points, spin-polarised): 63 s on 16 vCPUs (AMD EPYC).", "HSE06 DFPT permittivity and Born charges with their ground state (24 atoms, 12 k-points, spin-polarised): 28 min on 32 vCPUs (AMD EPYC).", "PBEsol+U single point (24 atoms, 36 k-points, spin-polarised): 31 s on 4 vCPUs (AMD EPYC).", "PBEsol+U single point, 2 runs (24 atoms, spin-polarised): 25 s (112 k-points) and 30 s (96 k-points) on 16 vCPUs (AMD EPYC).", "PBEsol+U single point with band energies, 6 runs (24 atoms, spin-polarised): from 47 s (96 k-points, bands at 32 k-points) to 2.0 min (112 k-points, bands at 105 k-points) on 16 vCPUs (AMD EPYC), summing to 8.3 min.", "PBEsol+U DFPT permittivity and Born charges with their ground state, 2 runs (24 atoms, spin-polarised): 2.2 min (12 k-points) and 8.0 min (45 k-points, 96-point k-mesh for the field's response in a reduced basis) on 16 vCPUs (AMD EPYC).", "PBEsol+U relaxation (24 atoms, 36 k-points, spin-polarised, 7 steps): 38 s on 16 vCPUs (AMD EPYC).", "PBEsol+U DFPT Γ-point phonons, permittivity and Born charges with their ground state (24 atoms, 45 k-points, 96-point k-mesh for the field's response in a reduced basis, spin-polarised): 47 min on 16 vCPUs (AMD EPYC).", "PBEsol+U single point with Berry-phase polarisation, 5 runs (24 atoms, 96 k-points, spin-polarised): 1.9 to 3.6 min each on 16 vCPUs (AMD EPYC), summing to 13 min.", "Together these used 67 vCPU-hours."]}}